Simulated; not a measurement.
{"material": "Pm-3m HfRu(100) on P6₃/mmc Cr₂AlC(0001)", "family": "joints between two conductors", "design": {"substrate": "Cr2AlC", "film": "HfRu", "fit": 1}, "method": "One abrupt interface between two stoichiometric slabs in vacuum, at 0 K, with the film strained to the substrate. Indices are on the axes of each space group's standard setting. Each crystal was relaxed beforehand in r²SCAN+rVV10 in VASP. The learned potential PET-MAD ranked its faces and endings, and with D3 chose the arrangement, and but for magnetic metals and some other magnets set the film's thinning and inner displacements and each slab's far face, which DFT holds as they are. r²SCAN+rVV10 in our DFT code (PAW, 480 eV, dipole correction) relaxed up to 6 Å on each side of the interface, and the same atoms of each slab alone, for up to three pairs of endings. The values are those of the pair with the highest work of separation less the cost of its two cuts, which is the potential's less what the bare slabs gain in DFT.", "check_against_measurements": {"summary": "The works were compared with published values for 30 pairs. The 6 pairs of solid elements, whose values rest on estimated surface energies, were 0.27 J/m² off (root mean square), but the 24 of a metal on a carbide, nitride or boride, mostly measured as liquid drops and then raised by 28% (the median by which the solid metals' calculated surface energies exceed their liquids' measured surface tensions), were 1.3 J/m² too high on average, and their differences hardly beat predicting none (1.15 against 1.26 J/m²). The work functions of 41 faces, nearly all of elements, were 0.31 eV off, and 0.11 eV too low on average. Works between other compounds, and the distance, are unchecked. About a fifth of the library was added after this comparison: most of its magnets, ordered alloys and semimetals, every crystal of over 24 atoms, and those with Pr, Nd or a noble gas.", "properties": {"work of separation": {"bar": "missed, with an error in a change of 1.18 J/m², against a bar of 0.45 and 1.44 for predicting no change", "least_change_taken_as_resolved": "1.45 J/m²"}, "contact potential": {"bar": "missed, with an error in a change of 0.41 eV, against a bar of 0.30 and 0.82 for predicting no change", "least_change_taken_as_resolved": "0.45 eV"}}}, "warnings": ["Cr₂AlC is taken to have no magnetic order, and so has no spin here, whether or not r²SCAN would give it a moment.", "Nothing tests how far the two crystals would react in time, or whether this interface could be grown. Other faces, endings or oxygen contents can give very different values."], "substrate": {"formula": "Cr2AlC", "space_group": "P6_3/mmc", "lattice_lengths_A": [2.824, 2.824, 12.603], "face": "(0001)", "cells_in_the_ending": 1, "outer_planes_before_relaxing": "Al, Cr at 2.1 Å", "on_the_relaxed_bare_face": "each element's outermost atom lies at a depth of 0.0 Å for Al, 2.1 Å for Cr and 3.1 Å for C", "bare_work_function_eV": 4.5}, "film": {"formula": "HfRu", "space_group": "Pm-3m", "lattice_lengths_A": [3.219, 3.219, 3.219], "face": "(100)", "cells_in_the_ending": 1, "outer_planes_before_relaxing": "Ru, Hf at 1.6 Å", "on_the_relaxed_bare_face": "each element's outermost atom lies at a depth of 0.0 Å for Ru and 1.3 Å for Hf", "note": "The lattice lengths are the unstrained crystal's, and the bare levels the strained film's.", "bare_work_function_eV": 3.96}, "fit": "10 cells of HfRu(100) on 15 of Cr₂AlC(0001), with [03-1] along [7-5-20], in 103.6 Å² and 200 atoms; the film is strained by +1.9% and −1.9% in the plane and +0.2% along its normal", "values": {"work_of_separation_J_per_m2": 4.72, "shortest_distance_across_A": 2.36, "contact_potential_eV": -0.54}, "standard_errors": {"work_of_separation_J_per_m2": 0.01, "contact_potential_eV": 0.11, "shortest_distance_across_A": 0.03}, "definitions": {"work_of_separation_J_per_m2": "The energy to part the interface into two relaxed slabs, with the film still strained.", "shortest_distance_across_A": "The shortest distance between an atom of the substrate and one of the film.", "contact_potential_eV": "The film's work function less the substrate's, on the bare faces that join.", "standard_errors": "Rough allowances for tied endings, a field in a slab, charge in r²SCAN's bands or a semimetal's gap on the k-mesh. They aren't statistical, and leave out the method's own error."}, "search": ["the learned potential PET-MAD, with D3's dispersion, relaxed 32 placings of 4 pairs of endings, and has a work of separation of 5.05 J/m² for this one", "Cr₂AlC ends, before relaxing and in one cell of its face, in Al, Cr at 2.1 Å", "HfRu ends, before relaxing and in one cell of its face, in Ru, Hf at 1.6 Å"], "other_endings": ["in the same DFT with Cr₂AlC ending in Cr, C at 1.1 Å, Cr at 2.1 Å, which ranks 0.00 J/m² behind: contact potential −0.76 eV and work of separation 4.74 J/m², with a bare work function of 4.72 eV for Cr₂AlC and Ru–Cr nearest across (its joined cell's furthest atom, of Ru, moved 0.24 Å)", "in the same DFT with Cr₂AlC ending in Cr, C at 1.1 Å, Cr at 2.1 Å and HfRu ending in Hf, Ru at 1.6 Å, which ranks 0.40 J/m² behind: contact potential −0.34 eV and work of separation 4.32 J/m², with a bare work function of 4.72 eV for Cr₂AlC, a bare work function of 4.39 eV for HfRu and Hf–Cr nearest across (its joined cell's furthest atom, of Hf, moved 0.25 Å)", "another pair of endings ties with the first, in this ranking or in the potential's alone, so its values could have come first"], "bonding": "shortest distance across 2.36 Å (Ru–Al, the film's atom first); contacts within 1.17 times their covalent radii and 0.7 Å of both atoms' shortest: Ru–Al 29.9 per nm² at 2.36–2.98 Å, Hf–Al 2.9 per nm² at 3.11–3.19 Å", "structure": {"cell_A": [[-2.824, 9.783, 0.0], [-9.885, -2.446, 0.0], [0.0, 0.0, 38.4]], "symbols": "Cr C Cr Al Cr C Cr Al Cr C Cr Al Cr C Cr Al Cr C Cr Al Cr C Cr Al Cr C Cr Al Cr C Cr Al Cr C Cr Al Cr C Cr Al Cr C Cr Al Cr C Cr Al Cr C Cr Al Cr C Cr Al Cr C Cr Al Cr C Cr Al Cr C Cr Al Cr C Cr Al Cr C Cr Al Cr C Cr Al Cr C Cr Al Cr C Cr Al Cr C Cr Al Cr C Cr Al Cr C Cr Al Cr C Cr Al Cr C Cr Al Cr C Cr Al Cr C Cr Al Cr C Cr Al Hf Ru Hf Ru Hf Ru Hf Ru Hf Ru Hf Ru Hf Ru Hf Ru Hf Ru Hf Ru Hf Ru Hf Ru Hf Ru Hf Ru Hf Ru Hf Ru Hf Ru Hf Ru Hf Ru Hf Ru Hf Ru Hf Ru Hf Ru Hf Ru Hf Ru Hf Ru Hf Ru Hf Ru Hf Ru Hf Ru Hf Ru Hf Ru Hf Ru Hf Ru Hf Ru Hf Ru Hf Ru Hf Ru Hf Ru Hf Ru", "substrate_atoms": 120, "positions_from_the_learned_potential_A": [[-8.47, 1.63, 7.32], [-8.47, 0.0, 8.33], [-7.06, 0.82, 9.42], [-8.47, 1.63, 11.52], [-7.04, 0.8, 13.61], [-8.48, -0.0, 14.65], [-8.47, 1.62, 15.72], [-6.92, 0.67, 17.8], [-9.88, 4.08, 7.32], [-9.88, 2.45, 8.33], [-8.47, 3.26, 9.42], [-9.88, 4.08, 11.52], [-8.46, 3.25, 13.61], [-9.89, 2.44, 14.68], [-9.88, 4.08, 15.74], [-8.39, 3.18, 17.84], [-11.29, 6.52, 7.32], [-11.3, 4.89, 8.33], [-9.88, 5.71, 9.42], [-11.3, 6.52, 11.52], [-9.89, 5.69, 13.6], [-11.31, 4.88, 14.7], [-11.3, 6.53, 15.74], [-9.92, 5.8, 17.86], [-5.65, 1.63, 7.32], [-5.65, 0.0, 8.33], [-4.23, 0.82, 9.42], [-5.65, 1.63, 11.52], [-4.22, 0.82, 13.64], [-5.63, -0.02, 14.69], [-5.63, 1.61, 15.76], [-4.3, 0.82, 17.95], [-7.06, 4.08, 7.32], [-7.06, 2.45, 8.33], [-5.64, 3.26, 9.42], [-7.06, 4.08, 11.52], [-5.62, 3.27, 13.65], [-7.04, 2.43, 14.67], [-7.06, 4.05, 15.76], [-5.79, 3.16, 17.85], [-8.47, 6.52, 7.32], [-8.47, 4.89, 8.33], [-7.06, 5.71, 9.42], [-8.47, 6.52, 11.52], [-7.03, 5.7, 13.64], [-8.47, 4.88, 14.66], [-8.49, 6.5, 15.74], [-7.25, 5.56, 17.79], [-7.06, -0.82, 7.32], [-9.88, 7.34, 8.33], [-8.47, 8.15, 9.42], [-7.06, -0.82, 11.52], [-8.45, 8.14, 13.62], [-9.89, 7.33, 14.65], [-7.08, -0.82, 15.73], [-8.49, 8.03, 17.7], [-2.82, 1.63, 7.32], [-2.82, 0.0, 8.33], [-1.41, 0.82, 9.42], [-2.82, 1.63, 11.52], [-1.43, 0.81, 13.63], [-2.82, 0.01, 14.73], [-2.81, 1.64, 15.82], [-1.33, 0.82, 17.98], [-4.23, 4.08, 7.32], [-4.23, 2.45, 8.33], [-2.82, 3.26, 9.42], [-4.24, 4.08, 11.52], [-2.83, 3.27, 13.65], [-4.22, 2.46, 14.74], [-4.22, 4.08, 15.85], [-2.71, 3.2, 18.25], [-5.65, 6.52, 7.32], [-5.65, 4.89, 8.33], [-4.23, 5.71, 9.42], [-5.65, 6.52, 11.52], [-4.24, 5.71, 13.68], [-5.63, 4.89, 14.76], [-5.65, 6.52, 15.84], [-4.24, 5.71, 18.31], [-4.23, -0.82, 7.32], [-7.06, 7.34, 8.33], [-5.64, 8.15, 9.42], [-4.24, -0.82, 11.52], [-5.63, 8.15, 13.66], [-7.04, 7.33, 14.72], [-4.21, -0.82, 15.78], [-5.77, 8.22, 18.25], [-9.88, -0.82, 7.32], [-9.88, -2.44, 8.33], [-8.47, -1.63, 9.42], [-9.88, -0.82, 11.52], [-8.48, -1.64, 13.6], [-2.84, 9.77, 14.69], [-9.88, -0.82, 15.74], [-8.5, -1.48, 17.85], [-1.41, 4.08, 7.32], [-1.41, 2.45, 8.33], [-9.88, 0.82, 9.42], [-1.41, 4.08, 11.52], [-9.9, 0.82, 13.61], [-1.42, 2.44, 14.7], [-1.41, 4.07, 15.79], [-9.82, 0.91, 17.76], [-2.82, 6.52, 7.32], [-2.82, 4.89, 8.33], [-11.29, 3.26, 9.42], [-2.82, 6.52, 11.52], [-11.32, 3.25, 13.63], [-2.83, 4.89, 14.75], [-2.82, 6.53, 15.82], [-11.18, 3.34, 17.82], [-4.23, 8.97, 7.32], [-4.23, 7.34, 8.33], [-2.82, 8.15, 9.42], [-4.24, 8.97, 11.52], [-2.85, 8.14, 13.64], [-4.24, 7.34, 14.76], [-4.23, 8.99, 15.82], [-2.74, 8.22, 17.87], [-9.63, 2.27, 31.08], [-7.37, 1.77, 29.54], [-9.63, 2.27, 27.85], [-7.37, 1.78, 26.25], [-9.62, 2.26, 24.58], [-7.38, 1.78, 23.01], [-9.63, 2.22, 21.26], [-7.38, 1.87, 19.83], [-6.94, 3.98, 31.08], [-4.69, 3.48, 29.54], [-6.94, 3.98, 27.85], [-4.69, 3.49, 26.25], [-6.95, 3.98, 24.59], [-4.69, 3.49, 23.06], [-6.95, 4.02, 21.28], [-4.62, 3.55, 19.91], [-4.26, 5.69, 31.08], [-2.0, 5.2, 29.54], [-4.26, 5.69, 27.85], [-2.0, 5.2, 26.25], [-4.26, 5.69, 24.63], [-1.99, 5.18, 23.07], [-4.26, 5.69, 21.41], [-2.08, 5.12, 19.95], [-7.79, -0.42, 31.08], [-5.53, -0.92, 29.54], [-7.79, -0.42, 27.85], [-5.53, -0.91, 26.25], [-7.79, -0.43, 24.57], [-5.55, -0.9, 23.02], [-7.78, -0.45, 21.23], [-5.47, -0.77, 19.84], [-5.11, 1.29, 31.08], [-2.85, 0.79, 29.54], [-5.11, 1.29, 27.85], [-2.85, 0.8, 26.25], [-5.12, 1.29, 24.6], [-2.85, 0.8, 23.06], [-5.13, 1.35, 21.32], [-2.85, 0.83, 19.9], [-2.42, 3.0, 31.08], [-10.05, 0.06, 29.54], [-2.42, 3.0, 27.85], [-10.05, 0.06, 26.25], [-2.42, 3.0, 24.62], [-10.03, 0.04, 23.04], [-2.4, 2.97, 21.39], [-10.08, -0.1, 19.87], [-8.78, 6.67, 31.08], [-6.52, 6.18, 29.54], [-8.78, 6.67, 27.85], [-6.52, 6.18, 26.25], [-8.78, 6.67, 24.57], [-6.54, 6.19, 23.05], [-8.77, 6.68, 21.23], [-6.41, 6.26, 19.9], [-6.1, 8.38, 31.08], [-3.84, 7.89, 29.54], [-6.1, 8.38, 27.85], [-3.84, 7.89, 26.25], [-6.11, 8.38, 24.62], [-3.83, 7.89, 23.08], [-6.12, 8.42, 21.38], [-3.89, 7.87, 19.95], [-0.59, 0.31, 31.08], [-11.04, 7.15, 29.54], [-0.59, 0.31, 27.85], [-11.04, 7.16, 26.25], [-0.58, 0.31, 24.61], [-11.02, 7.14, 23.01], [-0.57, 0.25, 21.36], [-11.06, 7.01, 19.84], [-11.46, 4.96, 31.08], [-9.21, 4.46, 29.54], [-11.46, 4.96, 27.85], [-9.2, 4.47, 26.25], [-11.46, 4.95, 24.6], [-9.2, 4.46, 23.0], [-11.45, 4.9, 21.33], [-9.23, 4.43, 19.81]], "relaxed_positions_A": [[-8.47, 1.63, 7.32], [-8.47, 0.0, 8.33], [-7.06, 0.82, 9.42], [-8.47, 1.63, 11.52], [-7.05, 0.81, 13.57], [-8.49, -0.0, 14.62], [-8.48, 1.62, 15.67], [-6.95, 0.69, 17.74], [-9.88, 4.08, 7.32], [-9.88, 2.45, 8.33], [-8.47, 3.26, 9.42], [-9.88, 4.08, 11.52], [-8.48, 3.25, 13.58], [-9.9, 2.44, 14.65], [-9.88, 4.07, 15.72], [-8.39, 3.13, 17.8], [-11.29, 6.52, 7.32], [-11.3, 4.89, 8.33], [-9.88, 5.71, 9.42], [-11.3, 6.52, 11.52], [-9.9, 5.69, 13.59], [-11.31, 4.88, 14.68], [-11.3, 6.53, 15.71], [-9.91, 5.81, 17.81], [-5.65, 1.63, 7.32], [-5.65, 0.0, 8.33], [-4.23, 0.82, 9.42], [-5.65, 1.63, 11.52], [-4.22, 0.81, 13.61], [-5.64, -0.02, 14.65], [-5.64, 1.6, 15.71], [-4.35, 0.83, 17.89], [-7.06, 4.08, 7.32], [-7.06, 2.45, 8.33], [-5.64, 3.26, 9.42], [-7.06, 4.08, 11.52], [-5.63, 3.27, 13.62], [-7.05, 2.43, 14.64], [-7.07, 4.05, 15.71], [-5.81, 3.15, 17.8], [-8.47, 6.52, 7.32], [-8.47, 4.89, 8.33], [-7.06, 5.71, 9.42], [-8.47, 6.52, 11.52], [-7.04, 5.7, 13.61], [-8.47, 4.88, 14.64], [-8.5, 6.51, 15.69], [-7.28, 5.53, 17.74], [-7.06, -0.82, 7.32], [-9.88, 7.34, 8.33], [-8.47, 8.15, 9.42], [-7.06, -0.82, 11.52], [-8.46, 8.14, 13.59], [-9.89, 7.33, 14.63], [-7.09, -0.82, 15.68], [-8.49, 8.05, 17.65], [-2.82, 1.63, 7.32], [-2.82, 0.0, 8.33], [-1.41, 0.82, 9.42], [-2.82, 1.63, 11.52], [-1.43, 0.8, 13.6], [-2.82, 0.0, 14.7], [-2.82, 1.63, 15.77], [-1.26, 0.79, 17.95], [-4.23, 4.08, 7.32], [-4.23, 2.45, 8.33], [-2.82, 3.26, 9.42], [-4.24, 4.08, 11.52], [-2.84, 3.26, 13.63], [-4.23, 2.44, 14.71], [-4.23, 4.06, 15.81], [-2.64, 3.22, 18.19], [-5.65, 6.52, 7.32], [-5.65, 4.89, 8.33], [-4.23, 5.71, 9.42], [-5.65, 6.52, 11.52], [-4.25, 5.7, 13.65], [-5.64, 4.88, 14.74], [-5.67, 6.52, 15.81], [-4.19, 5.75, 18.24], [-4.23, -0.82, 7.32], [-7.06, 7.34, 8.33], [-5.64, 8.15, 9.42], [-4.24, -0.82, 11.52], [-5.64, 8.14, 13.63], [-7.06, 7.32, 14.69], [-4.22, -0.83, 15.73], [-5.76, 8.28, 18.16], [-9.88, -0.82, 7.32], [-9.88, -2.44, 8.33], [-8.47, -1.63, 9.42], [-9.88, -0.82, 11.52], [-8.49, -1.64, 13.57], [-2.84, 9.77, 14.66], [-9.89, -0.83, 15.69], [-8.46, -1.44, 17.78], [-1.41, 4.08, 7.32], [-1.41, 2.45, 8.33], [-9.88, 0.82, 9.42], [-1.41, 4.08, 11.52], [-9.91, 0.81, 13.58], [-1.43, 2.44, 14.67], [-1.43, 4.06, 15.74], [-9.84, 0.9, 17.66], [-2.82, 6.52, 7.32], [-2.82, 4.89, 8.33], [-11.29, 3.26, 9.42], [-2.82, 6.52, 11.52], [-11.32, 3.26, 13.61], [-2.84, 4.89, 14.72], [-2.83, 6.53, 15.77], [-11.25, 3.3, 17.74], [-4.23, 8.97, 7.32], [-4.23, 7.34, 8.33], [-2.82, 8.15, 9.42], [-4.24, 8.97, 11.52], [-2.84, 8.13, 13.62], [-4.25, 7.33, 14.73], [-4.24, 8.98, 15.77], [-2.75, 8.17, 17.8], [-9.6, 2.3, 31.0], [-7.35, 1.8, 29.46], [-9.6, 2.3, 27.77], [-7.35, 1.81, 26.17], [-9.6, 2.29, 24.52], [-7.35, 1.81, 22.95], [-9.6, 2.25, 21.24], [-7.34, 1.89, 19.81], [-6.92, 4.01, 31.0], [-4.66, 3.52, 29.46], [-6.92, 4.01, 27.77], [-4.66, 3.52, 26.17], [-6.93, 4.01, 24.51], [-4.67, 3.53, 22.99], [-6.93, 4.06, 21.22], [-4.59, 3.61, 19.82], [-4.24, 5.72, 31.0], [-1.98, 5.23, 29.46], [-4.24, 5.72, 27.77], [-1.98, 5.23, 26.17], [-4.24, 5.72, 24.56], [-1.97, 5.22, 23.01], [-4.24, 5.74, 21.36], [-2.04, 5.17, 19.93], [-7.77, -0.39, 31.0], [-5.51, -0.89, 29.46], [-7.77, -0.39, 27.77], [-5.51, -0.88, 26.17], [-7.77, -0.4, 24.51], [-5.52, -0.87, 22.95], [-7.75, -0.42, 21.2], [-5.44, -0.76, 19.8], [-5.08, 1.32, 31.0], [-2.83, 0.83, 29.46], [-5.08, 1.32, 27.77], [-2.83, 0.83, 26.17], [-5.1, 1.32, 24.53], [-2.83, 0.84, 22.99], [-5.11, 1.39, 21.27], [-2.83, 0.9, 19.82], [-2.4, 3.03, 31.0], [-10.03, 0.09, 29.46], [-2.4, 3.03, 27.77], [-10.03, 0.1, 26.17], [-2.4, 3.03, 24.56], [-10.01, 0.08, 22.97], [-2.38, 3.01, 21.35], [-10.04, -0.05, 19.82], [-8.76, 6.7, 31.0], [-6.5, 6.21, 29.46], [-8.76, 6.7, 27.77], [-6.5, 6.21, 26.17], [-8.76, 6.7, 24.5], [-6.51, 6.23, 22.97], [-8.74, 6.71, 21.18], [-6.38, 6.31, 19.81], [-6.07, 8.41, 31.0], [-3.82, 7.92, 29.46], [-6.07, 8.41, 27.77], [-3.82, 7.92, 26.17], [-6.08, 8.42, 24.55], [-3.82, 7.93, 23.01], [-6.1, 8.47, 21.32], [-3.87, 7.94, 19.9], [-0.57, 0.34, 31.0], [-11.02, 7.18, 29.46], [-0.57, 0.34, 27.77], [-11.02, 7.19, 26.17], [-0.56, 0.34, 24.55], [-11.0, 7.18, 22.94], [-0.55, 0.3, 21.31], [-11.04, 7.05, 19.78], [-11.44, 4.99, 31.0], [-9.18, 4.49, 29.46], [-11.44, 4.99, 27.77], [-9.18, 4.5, 26.17], [-11.43, 4.98, 24.54], [-9.18, 4.49, 22.93], [-11.44, 4.94, 21.29], [-9.2, 4.46, 19.76]], "largest_force_eV_per_A": 0.035}, "run_times": ["structure search with the learned potential PET-MAD and D3 (200 atoms): 164 s on 16 vCPUs (Intel Xeon).", "r²SCAN+rVV10 relaxation of a slab in our DFT code, 7 runs (80 to 200 atoms): 78 to 1,177 s each on 16 vCPUs (AMD EPYC).", "r²SCAN+rVV10 single point of a slab in our DFT code, 3 runs (200 atoms): 438 to 1,740 s each on 60 vCPUs (Intel Xeon).", "r²SCAN+rVV10 single point of a slab in our DFT code, 4 runs (80 to 120 atoms): 158 to 425 s each on 16 vCPUs (AMD EPYC, Intel Xeon)."]}